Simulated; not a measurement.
{"formula": "WMo3Te2Se6", "space_group": "P-6m2", "property": "relaxed structure and formation energy", "method": {"name": "r²SCAN+rVV10", "program": "dft", "known_error": "On layered crystals in our tests, it missed measured formation enthalpies by 0.08 eV per atom and volumes by 1.9% on average. Its competing phases and elements may have used any of our builds. Put on one zero, their energies agreed within 0.13 meV per atom in nine of ten, but about one magnetic run in fifty ended in another state."}, "notes": ["The values with spin–orbit coupling rest on a further run, with no atom moved. All the others leave it out.", "The hull is built from a list of measured and predicted phases of these elements, in the same method. Most of those were relaxed by a learned potential and then loosely by DFT, which in a few left the potential's cell as it was.", "In our tests the cohesive energies of 22 transition metals missed by 0.4 eV per atom on average, and a compound carries its elements' errors in proportion.", "A label such as Mo1 counts that element's sites, in the structure's order.", "The formation energy is relative to bcc W, bcc Mo, trigonal Te and trigonal Se.", "Without spin–orbit coupling, a narrow gap in r²SCAN+rVV10 of a compound of Sb, Te, Hg or Tl can be too wide as well as too narrow."], "caution": "Some of these results are doubtful; see the notes after them.", "structure": {"cell": {"a": 3.358, "c": 26.789}, "sites": [["W", "1a", 0, 0, 0], ["Mo", "1b", 0, 0, 0.5], ["Mo", "2h", "1/3", "2/3", 0.2431], ["Te", "2h", "1/3", "2/3", 0.4303], ["Se", "2g", 0, 0, 0.1819], ["Se", "2g", 0, 0, 0.3043], ["Se", "2h", "1/3", "2/3", 0.0614]], "relaxed_in": "r²SCAN+rVV10", "before_relaxation": {"source": "a calculated one from the Alexandria database", "space_group": "P3m1", "cell": {"a": 3.378, "c": 28.718}, "sites": [["W", "1a", 0, 0, 0], ["Mo", "1a", 0, 0, 0.4981], ["Mo", "1b", "1/3", "2/3", 0.2447], ["Mo", "1b", "1/3", "2/3", 0.7536], ["Te", "1b", "1/3", "2/3", 0.4326], ["Te", "1b", "1/3", "2/3", 0.5636], ["Se", "1a", 0, 0, 0.1871], ["Se", "1a", 0, 0, 0.3023], ["Se", "1a", 0, 0, 0.696], ["Se", "1a", 0, 0, 0.8112], ["Se", "1b", "1/3", "2/3", 0.0579], ["Se", "1b", "1/3", "2/3", 0.9421]]}}, "values": {"formation_energy_eV_per_atom": -0.583, "energy_above_hull_meV_per_atom": 24, "cohesive_energy_eV_per_atom": 4.55, "band_gap_eV": 0.64, "gap_is_direct": false, "least_direct_gap_eV": 0.76, "density_g_per_cm3": 7.62, "volume_Å3_per_atom": 21.81, "magnetic_order": "none", "formation_energy_with_spin_orbit_eV_per_atom": -0.574, "band_gap_with_spin_orbit_eV": 0.63, "least_direct_gap_with_spin_orbit_eV": 0.65, "dimensions_of_bonding": 2, "is_polar": false, "nearest_neighbours_Å": {"Mo–Se": 2.54, "W–Se": 2.54, "Mo–Te": 2.69}, "neighbours": {"W": "6 Se at 2.54 Å and 6 W at 3.36 Å [WSe₆ trigonal prism]", "Mo1": "6 Te at 2.69 Å and 6 Mo at 3.36 Å [MoTe₆ trigonal prism]", "Mo2": "6 Se at 2.54 Å and 6 Mo at 3.36 Å [MoSe₆ trigonal prism]", "Te": "3 Mo at 2.69 Å", "Se1 and Se2": "3 Mo at 2.54 Å", "Se3": "3 W at 2.54 Å"}, "lowest_mixture_of_other_formulas": [{"formula": "MoSe2", "space_group": "R3m", "share_of_atoms": 0.375, "formation_energy_eV_per_atom": -0.754, "structure_is_from": "the Materials Project"}, {"formula": "W2MoSe6", "space_group": "Cmcm", "share_of_atoms": 0.375, "formation_energy_eV_per_atom": -0.663, "structure_is_from": "our own calculations"}, {"formula": "MoTe2", "space_group": "P6_3/mmc", "share_of_atoms": 0.25, "formation_energy_eV_per_atom": -0.306, "structure_is_from": "the Materials Project"}], "energy_above_that_mixture_meV_per_atom": 24}, "notes_on_the_results": {"notes": ["DFT reaches this structure both by itself and after a learned potential has taken the relaxation's first steps. No distortion of lower symmetry was looked for, except any that an order of spins or orbitals brings, so the crystal may be unstable against one.", "With a gap as narrow as this crystal's, r²SCAN+rVV10 can put the wrong valley lowest, as it does in Ge.", "The crystal's relaxation began in space group P3m1 with 12 atoms in the primitive cell, and ended within 0.03 Å of the higher symmetry of space group P-6m2.", "Through its 6 Se, W shares edges with 6 W. Through its 6 Te, Mo1 shares edges with 6 Mo. Through its 6 Se, Mo2 shares edges with 6 Mo.", "The strongest bonds, judged by their lengths, form layers, and the shortest contact between those is Se–Se at 3.76 Å.", "Learned potentials relaxed some other structures of this formula and put them higher, and DFT didn't calculate them, so one may still be lower.", "No moments survive from a start with parallel spins.", "The band gap is indirect, from M to K. The least direct gap lies at K."]}, "run_times": {"relaxation_and_ground_state": ["The learned potential PET-MAD, first guess at the structure, which DFT may not use (12 atoms): 16 s on 4 vCPUs (AMD EPYC).", "r²SCAN+rVV10 single point, 5 runs (12 atoms): from 11 s (64 k-points) to 29 s (288 k-points) on 4 vCPUs (AMD EPYC), summing to 1.8 min.", "r²SCAN+rVV10 relaxation, 3 runs (12 atoms): from 12 s (162 k-points, 3 steps) to 19 s (81 k-points, 8 steps) on 16 vCPUs (AMD EPYC), summing to 43 s.", "r²SCAN+rVV10 relaxation, 2 runs (12 atoms, 49 k-points): 14 s (2 steps) and 28 s (6 steps) on 4 vCPUs (AMD EPYC).", "r²SCAN+rVV10 single point with band energies (12 atoms, 162 k-points, bands at 66 k-points): 14 s on 16 vCPUs (AMD EPYC).", "r²SCAN+rVV10 single point with band energies (12 atoms, 162 k-points, bands at 14 k-points): 26 s on 4 vCPUs (AMD EPYC).", "r²SCAN+rVV10+SOC single point with band energies (12 atoms, 64 k-points, bands at 9 k-points): 16 s on 16 vCPUs (AMD EPYC).", "Together these used 32 vCPU-minutes."]}}